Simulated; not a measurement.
{"formula": "BaAg2MgV2O8", "space_group": "P-3", "property": "effective masses", "method": {"name": "r²SCAN without spin–orbit coupling or phonons, as the bare bands' conductivity masses, averaged over each edge's carriers at 300 K", "program": "The DFT code and BoltzTraP2 26.3.1"}, "notes": ["A carrier's mass is the harmonic mean over directions.", "The distance to the next band is the least at one k-point, among the states within 0.1 eV of the edge.", "Values are capped at 50 mₑ. A heavier mass is only rough, and the interpolation's noise can make it far too light.", "Coordinates of k are in the reciprocal axes of the conventional cell.", "The remaining notes are on the crystal's structure and ground state.", "r²SCAN puts Cu's and Ag's filled d levels too high, so such a compound's gap is typically 0.8 to 1.5 eV too narrow, and can close."], "caution": "Some of these results are doubtful; see the notes after them.", "structure": {"cell": {"a": 5.509, "c": 7.215}, "sites": [["Ag", "2d", "1/3", "2/3", 0.3174], ["Ba", "1a", 0, 0, 0], ["Mg", "1b", 0, 0, 0.5], ["V", "2d", "1/3", "2/3", 0.7489], ["O", "2d", "1/3", "2/3", 0.9815], ["O", "6g", 0.0897, 0.3332, 0.6757]], "relaxed_in": "r²SCAN", "starting_structure": "a calculated one from the Materials Cloud three-dimensional crystals database, as copied in the data set Massive Atomic Diversity"}, "values": {"electron_mass_mₑ": 8.7, "electron_masses_by_direction_mₑ": {"in the ab plane": 8.2, "along c": 10}, "electron_density_of_states_mass_mₑ": 13, "effective_density_of_conduction_states_at_300_K_per_cm3": 1.2e+21, "conduction_bottom_at": "near k = (0.44, −0.01, 0.46)", "distance_to_the_next_conduction_band_eV": 0.0, "hole_mass_mₑ": 3.1, "hole_masses_by_direction_mₑ": {"in the ab plane": 2.1, "along c": "over 50"}, "hole_density_of_states_mass_mₑ": 14, "effective_density_of_valence_states_at_300_K_per_cm3": 1.3e+21, "valence_top_at": "near k = (0.44, −0.01, 0.46)", "distance_to_the_next_valence_band_eV": 0.0}, "ground_state": {"method": "r²SCAN", "program": "dft", "energy_above_hull_meV_per_atom": 0, "magnetic_order": "none"}, "notes_on_the_results": {"notes": ["Holes, whose edge lies at a point near k = (0.44, −0.01, 0.46): 2.08 mₑ in the ab plane and 60 along c, with a harmonic mean of 3.06. Their density-of-states mass, with all bands and valleys, is 14.2 mₑ. At the edge's own wavevector, the next band lies 0.05 eV lower. Among the states within 0.1 eV of the edge, that vertical distance falls to zero.", "HSE06 puts the conduction bottom at Γ, so the electrons' masses may differ from these.", "HSE06 puts the valence top near k = (0.47, −0.03, 0.33), so the holes' masses may differ from these."], "on_the_method": {"known_error": "We have no test on bands as narrow as its electrons' and holes', whose masses depend strongly on the functional, and whose real carriers often hop as small polarons."}}, "run_times": {"this_property": ["r²SCAN single point with band energies, 2 runs (14 atoms, 4×4×4 k-mesh): 4 s (bands at 1 k-point) and 22 s (bands at 52 k-points) on 4 vCPUs.", "r²SCAN single point with band energies, 5 runs (14 atoms, 4×4×4 k-mesh): from 8 s (bands at 134 k-points) to 18 s (bands at 320 k-points) on 16 vCPUs, summing to 67 s.", "BoltzTraP2, band interpolation and Boltzmann transport (14 atoms, 11 bands, 699 irreducible k-points): 34 s on 4 vCPUs (Intel Xeon).", "Together these used 22 vCPU-minutes."]}}